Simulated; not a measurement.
{"formula": "YPt4Ag", "space_group": "F-43m", "property": "relaxed structure and formation energy", "method": {"name": "r²SCAN", "program": "our DFT code", "known_error": "On alloys and other crystals with few anions or none in our tests, it missed measured formation enthalpies by 0.05 eV per atom and volumes by 1.5% on average. Its competing phases and elements may have used any of our builds. Put on one zero, their energies agreed within 0.13 meV per atom in nine of ten, but about one magnetic run in fifty ended in another state."}, "notes": ["A learned potential took the relaxation's first steps, and DFT finished it. No distortion of lower symmetry was looked for, except any that an order of spins or orbitals brings, so the crystal may be unstable against one.", "The values with spin–orbit coupling rest on a further run, with no atom moved. All the others leave it out. In our tests on six compounds, our DFT code and VASP differed by 0.01 eV per atom on average in the coupling's effect on the formation energy.", "The hull is built from a list of measured and predicted phases of these elements, in the same method. Most of those were relaxed by a learned potential and then loosely by DFT, which in a few left the potential's cell as it was.", "In our tests the cohesive energies of 22 transition metals missed by 0.4 eV per atom on average, and a compound carries its elements' errors in proportion.", "The states at the Fermi level are averaged over about 0.1 eV.", "The formation energy is relative to hcp Y (ferromagnetic in r²SCAN, unlike the real metal; the moments lower that metal by about 40 meV per Y atom), fcc Pt and fcc Ag.", "Our list of phases has no other structure of this formula, so none was compared."], "values": {"formation_energy_eV_per_atom": -0.785, "energy_above_hull_meV_per_atom": 0, "cohesive_energy_eV_per_atom": 5.74, "band_gap_eV": 0.0, "states_at_fermi_level_per_eV_per_atom": 0.79, "unenhanced_sommerfeld_coefficient_mJ_per_K2_per_mol_of_atoms": 1.86, "density_g_per_cm3": 15.24, "volume_Å3_per_atom": 17.74, "magnetic_order": "none", "formation_energy_with_spin_orbit_eV_per_atom": -0.765, "band_gap_with_spin_orbit_eV": 0.0, "states_at_fermi_level_with_spin_orbit_per_eV_per_atom": 0.77, "dimensions_of_bonding": 3, "is_polar": false, "nearest_neighbours_Å": {"Pt–Pt": 2.65, "Pt–Ag": 3.12, "Y–Pt": 3.12}, "neighbours": {"Y": "12 Pt at 3.12 Å and 4 Ag at 3.26 Å", "Pt": "6 Pt (3 at 2.65 and 3 at 2.67 Å), 3 Ag at 3.12 Å and 3 Y at 3.12 Å [icosahedron]", "Ag": "12 Pt at 3.12 Å and 4 Y at 3.26 Å"}, "lowest_mixture_of_other_formulas": [{"formula": "YPt3", "space_group": "Pm-3m", "share_of_atoms": 0.667, "formation_energy_eV_per_atom": -1.057, "structure_is_from": "the Materials Project"}, {"formula": "PtAg", "space_group": "R-3m", "share_of_atoms": 0.333, "formation_energy_eV_per_atom": -0.082, "structure_is_from": "the Materials Project"}], "energy_above_that_mixture_meV_per_atom": -54}, "structure": {"cell": {"a": 7.523}, "sites": [["Y", "4a", 0, 0, 0], ["Pt", "16e", 0.6245, 0.6245, 0.6245], ["Ag", "4c", 0.25, 0.25, 0.25]], "relaxed_in": "r²SCAN", "before_relaxation": {"source": "a calculated one from the Alexandria database", "space_group": "F-43m", "cell": {"a": 7.58}, "sites": [["Y", "4a", 0, 0, 0], ["Pt", "16e", 0.6245, 0.6245, 0.6245], ["Ag", "4c", 0.25, 0.25, 0.25]]}}, "notes_on_the_results": {"notes": ["The relaxed crystal is itself among the listed phases, one from Alexandria.", "No lower state came from starting with parallel spins."]}, "run_times": {"relaxation_and_ground_state": ["The learned potential PET-MAD, first guess at the structure, which DFT may not use (6 atoms): 18 s on 4 vCPUs (AMD EPYC).", "Our DFT code, r²SCAN single point, 5 runs (6 atoms): from 6 s (5×5×5 k-mesh, spin-polarised) to 10 s (1,024 k-points) on 4 vCPUs (AMD EPYC), summing to 38 s.", "Our DFT code, r²SCAN relaxation (6 atoms, 7×7×7 k-mesh, 5 steps): 10 s on 4 vCPUs (AMD EPYC).", "Our DFT code, r²SCAN single point with band energies (6 atoms, 432 k-points, bands at 83 k-points): 8 s on 4 vCPUs (AMD EPYC).", "Our DFT code, r²SCAN single point with density of states (6 atoms, 6×6×6 k-mesh, 12×12×12 k-mesh for the density of states): 11 s on 4 vCPUs (AMD EPYC).", "Our DFT code, r²SCAN+SOC single point with density of states (6 atoms, 6×6×6 k-mesh, 12×12×12 k-mesh for the density of states): 11 s on 16 vCPUs (AMD EPYC).", "Together these used 8.6 vCPU-minutes."]}}